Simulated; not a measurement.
{"what": "The least recoil energy that knocks O off a surface, as in sputtering and in the ion step of plasma atomic layer etching", "surface": "bare Ru(10-10), then modified (added O: 1 in the cell, or 1.1 per nm²)", "kick": "It's given to the O atom, along the outward normal.", "series": "Other records change the material, its ending, the modifier, its coverage, the kicked atoms or the angle.", "method": "Born–Oppenheimer molecular dynamics in plane-wave PAW DFT, with r²SCAN in VASP, a cutoff of 400 eV and no dipole correction. It has a shifted 2×2 mesh, Gaussian smearing of 0.2 eV, whose free energy it follows, and the PAW files O and Ru.", "search": "The kicked atoms are given one common velocity, and the rest start still, at 0 K. Velocity Verlet moves them on VASP's forces, with no thermostat and a time step that keeps each move under about 0.1 Å. As bonds stretch, the electrons are solved again from spin-polarised starts, and a lower state is taken. A trial near the threshold then goes back to about where that state became the lower. The energy that it still gains is added to the outward motion of the kicked atoms and their ligands. A trial ends once the leading atom has turned back, or has come clear, with whatever it carries, by 2.5 Å more than the covalent radii's sum and at least 4 Å, or by 0.8 Å less once it's over the whole slab and pulled by under 0.2 eV/Å. One that does neither in 1.6 ps or 700 steps, or that nears the slab's next image, counts as not leaving. One that is clear counts as leaving if it has energy to spare. That is its kinetic energy along the normal, less the binding that remains and the numerical drift of the total energy, of which a hot molecule, or one with atoms that weren't kicked, is charged only its rise's share. The binding comes from the slab and the fragment calculated apart, each neutral and as it stands. Kicks are tried until one that takes it off and one that doesn't lie within 6%. That assumes that a stronger kick never does less, which can fail where the atom runs into others or can take them with it. Where that seemed likely, a weaker kick was tried too.", "limits": "This is one site and one direction, and counts only the first flight. What leaves is taken to be neutral, and the electrons stay in their lowest state that was found. Their total spin is free to change, which a real flight may be too quick for, and would then cost more. There are no vibrations, which would spread the threshold, and no spin–orbit coupling, which would lower it for a heavy open-shell atom. It isn't the ion energy at which sputtering begins, since an ion passes on only part of its energy, and that has to be turned outwards.", "check_against_measurements": "Three thresholds in r²SCAN were checked against electron-beam damage. A threshold's largest part is the energy to free an atom, which was checked by 24 elements' cohesive energies, without zero-point or spin–orbit terms. In r²SCAN those are a mean of 0.36 eV (6%) off, and the differences between elements 0.51 eV (25%), of which 94% have the right sign. The three thresholds meet the marks that were set beforehand, but those differences miss theirs, of 20%, so a comparison between elemental solids is rough. Its bonds to other elements weren't checked.", "slab": "Ru₆₄O, over 92 Å². The slab was cut from the bulk crystal, with 8 atomic layers. The lowest 2 are held at the bulk's places. The modified layer is the lowest, in r²SCAN+rVV10 in our DFT code, of those that learned potentials proposed after 6,792 trial structures. A plasma leaves a layer that is less ordered, and often thicker. Its lattice is r²SCAN+rVV10's, from our DFT code. Its free atoms were relaxed in r²SCAN in VASP, to a largest force of 0.03 eV/Å.", "threshold_in_r²SCAN": {"eV": 6.1, "between_eV": [5.935, 6.261], "found": "as the middle of those two kicks, to within 2.7%", "the_O_leaves_just_above_it_as": "O", "ratio_to_the_frozen_removal_energy": 1.07}, "doubts": ["Some of these results are doubtful; see the notes after them."], "the_kicked_atoms": {"about": "In r²SCAN, before the kick. Bonds are judged by distance, up to 1.25 times the covalent radii's sum, but none is counted between a compound's cations, and only one for an H on a non-metal. Bader's charges scatter by about 0.1 e between like atoms.", "kicked_mass_Da": 16.0, "depth_of_the_O_under_the_highest_atom_Å": 0.0, "bonds_to_the_rest_Å": {"O–Ru": [2.01, 2.02, 2.04]}, "Bader_charges_e": {"the_kicked_O": -0.84, "mean_of_the_atoms_that_hold_it": {"Ru": 0.22}}, "the_slab's_moment_μB": 7.27}, "frozen_removal_energy": {"about": "The energy to take the kicked atoms far away with every atom frozen, theirs and the slab's, as single points on the r²SCAN structure. The slab and the free atoms are each neutral, and each the lowest that a few starting spins led to. The other methods start from r²SCAN's electronic states, and only rVV10 has long-range dispersion. Nothing relaxes, so it's more than a desorption energy.", "eV": {"r²SCAN": 5.69, "r²SCAN+rVV10": 5.8, "PBEsol": 6.43, "RPBE": 5.33}, "the_methods": "agree that it costs energy", "spread_eV": 1.1, "spread_%_of_r²SCAN's": 19.3, "moments_in_r²SCAN_μB": {"free O": 2, "the slab that is left": 8.52}, "note": "The slab that is left has 0.0 μB in PBEsol and 0.0 μB in RPBE."}, "trials_in_r²SCAN": [{"kick_eV": 5.935, "outcome": "the O turned back", "after_fs": 152, "steps_calculated": 61, "highest_rise_Å": 2.73, "drift_of_the_total_energy_%_of_the_kick": 0.4}, {"kick_eV": 6.261, "outcome": "O leaves", "after_fs": 74, "steps_calculated": 37, "highest_rise_Å": 2.98, "kinetic_energy_along_the_normal_eV": 0.37, "binding_that_remains_eV": 0.21, "spare_eV": 0.09, "drift_of_the_total_energy_%_of_the_kick": 1.1}, {"kick_eV": 8.262, "outcome": "O leaves", "after_fs": 42, "steps_calculated": 33, "highest_rise_Å": 2.9, "kinetic_energy_along_the_normal_eV": 2.54, "binding_that_remains_eV": 0.17, "spare_eV": 2.33, "drift_of_the_total_energy_%_of_the_kick": 0.5}], "the_slowest_flight_that_left": {"about": "In r²SCAN, after the kick of 6.261 eV. The rise, the kinetic energy and the pull are along the normal, for the centre of mass of the kicked atoms with any ligands that hung on them, less any that have broken away. Their moment is that within the PAW spheres, which hold only part of it.", "columns": ["fs", "rise_Å", "kinetic_energy_eV", "the_cell's_potential_energy_eV", "pull_back_eV_per_Å", "moment_μB"], "rows": [[6.44, 0.53, 4.82, 1.43, 4.23, 0.03], [14.37, 1.06, 2.73, 3.45, 2.95, 0.83], [24.67, 1.57, 1.57, 4.47, 1.81, 1.1], [37.63, 2.06, 0.87, 5.06, 1.09, 1.27], [53.37, 2.5, 0.53, 5.38, 0.53, 1.36]], "hardest_pull_eV_per_Å": 4.4, "at_a_rise_of_Å": 0.71, "as_O_comes_clear": {"angle_from_the_normal_deg": 42, "kinetic_energy_of_its_sideways_motion_eV": 0.3, "kinetic_energy_of_the_slab_eV": 0.1, "largest_move_of_an_atom_of_the_slab_Å": 0.13}}, "least_energy_of_a_particle_that_could_give_the_kick": {"about": "By the kinematics of one elastic head-on collision, from the r²SCAN threshold. They hold only for one direct hit from behind the atom, as by an electron that has crossed a thin foil, and aren't thresholds for a plasma's ions.", "an_ion_eV": {"He": 9.52, "Ne": 6.18, "Ar": 7.47, "Kr": 11.3, "Xe": 15.7}, "an_electron_keV": 42.7}, "tests_of_the_method": {"The frozen removal energy in r²SCAN on a shifted 3×4 mesh": {"eV": 5.67, "difference_eV": -0.02, "difference_%": -0.3}}, "structure": {"about": "In Å, with atoms counted from 0.", "cell": [[10.788, 0.0, 0.0], [0.0, 8.504, 0.0], [0.0, 0.0, 22.7]], "symbols": ["Ru", "Ru", "Ru", "Ru", "Ru", "Ru", "Ru", "Ru", "Ru", "Ru", "Ru", "Ru", "Ru", "Ru", "Ru", "Ru", "Ru", "Ru", "Ru", "Ru", "Ru", "Ru", "Ru", "Ru", "Ru", "Ru", "Ru", "Ru", "Ru", "Ru", "Ru", "Ru", "Ru", "Ru", "Ru", "Ru", "Ru", "Ru", "Ru", "Ru", "Ru", "Ru", "Ru", "Ru", "Ru", "Ru", "Ru", "Ru", "Ru", "Ru", "Ru", "Ru", "Ru", "Ru", "Ru", "Ru", "Ru", "Ru", "Ru", "Ru", "Ru", "Ru", "Ru", "Ru", "O"], "positions": [[2.697, 1.063, 2.0], [2.697, 5.315, 2.0], [5.394, 1.063, 2.0], [5.394, 5.315, 2.0], [8.091, 1.063, 2.0], [8.091, 5.315, 2.0], [0.0, 1.063, 2.0], [0.0, 5.315, 2.0], [4.045, 3.189, 2.779], [4.045, 7.441, 2.779], [6.742, 3.189, 2.779], [6.742, 7.441, 2.779], [9.44, 3.189, 2.779], [9.44, 7.441, 2.779], [1.348, 3.189, 2.779], [1.348, 7.441, 2.779], [4.045, 1.064, 4.277], [4.045, 5.319, 4.279], [6.744, 1.065, 4.277], [6.736, 5.316, 4.27], [9.44, 1.061, 4.276], [9.439, 5.315, 4.273], [1.346, 1.064, 4.277], [1.356, 5.316, 4.27], [5.391, 3.19, 5.052], [5.393, 7.442, 5.051], [8.095, 3.197, 5.054], [8.092, 7.442, 5.052], [-0.002, 3.193, 5.056], [-0.001, 7.438, 5.054], [2.7, 3.192, 5.049], [2.698, 7.445, 5.049], [5.392, 1.066, 6.668], [5.396, 5.32, 6.668], [8.09, 1.061, 6.666], [8.098, 5.306, 6.684], [0.001, 1.064, 6.669], [-0.006, 5.308, 6.685], [2.699, 1.061, 6.666], [2.694, 5.315, 6.666], [6.744, 3.189, 7.432], [6.745, 7.45, 7.43], [9.439, 3.172, 7.405], [9.439, 7.415, 7.447], [1.346, 3.188, 7.433], [1.345, 7.448, 7.43], [4.045, 3.194, 7.433], [4.045, 7.447, 7.434], [6.732, 1.079, 8.981], [6.723, 5.333, 8.964], [9.439, 1.042, 8.96], [9.44, 5.298, 8.999], [1.363, 1.078, 8.981], [1.37, 5.329, 8.966], [4.044, 1.075, 8.98], [4.046, 5.31, 8.983], [8.099, 3.162, 9.709], [8.063, 7.465, 9.66], [-0.009, 3.158, 9.708], [0.027, 7.465, 9.659], [2.693, 3.194, 9.669], [2.705, 7.431, 9.657], [5.398, 3.192, 9.667], [5.384, 7.435, 9.657], [9.438, 4.246, 10.746]], "held_atoms": [0, 1, 2, 3, 4, 5, 6, 7, 8, 9, 10, 11, 12, 13, 14, 15], "kicked_atoms": [64], "direction_of_the_kick": [0, 0, 1], "moves_of_over_0.2_Å_by_the_end_of_the_trial_at_6.261_eV": {"O 64": [-0.05, -1.08, 2.98]}}, "notes_on_the_results": {"doubts": ["r²SCAN gives this metal's slab magnetic moments, which the real one probably lacks."]}, "run_times": ["r²SCAN relaxation in VASP (65 atoms): 2,226 s on 32 vCPUs (AMD EPYC).", "single point in VASP (r²SCAN), 6 runs (64 to 65 atoms): 522 to 1,815 s each on 32 vCPUs (AMD EPYC, Intel Xeon).", "single points of a free atom or molecule in VASP, in several spin states (r²SCAN) (1 atoms): 37 s on 16 vCPUs (AMD EPYC).", "a leg of a r²SCAN trajectory in VASP, 13 runs (65 atoms): 2,509 to 9,917 s each on 32 vCPUs (AMD EPYC, Intel Xeon).", "single points in VASP (r²SCAN, r²SCAN+rVV10, PBEsol, RPBE), 2 runs (64 to 65 atoms): 1,399 to 2,060 s each on 32 vCPUs (AMD EPYC).", "single points of a free atom or molecule in VASP, in several spin states (r²SCAN, r²SCAN+rVV10, PBEsol, RPBE) (1 atoms): 45 s on 16 vCPUs (AMD EPYC).", "r²SCAN single point in VASP, with Bader's charges by critic2 (65 atoms): 3,087 s on 32 vCPUs (AMD EPYC)."]}